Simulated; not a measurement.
{"formula": "Rb2KTiCl6", "space_group": "Immm", "property": "relaxed structure and formation energy", "method": {"name": "r²SCAN+U+rVV10 (U = 1.4 eV on Ti)", "program": "dft", "known_error": "On oxides and halides with a U in our tests, it missed measured formation enthalpies by 0.03 eV per atom and volumes by 2% on average. Its competing phases and elements may have used any of our builds. Put on one zero, their energies agreed within 0.13 meV per atom in nine of ten, but about one magnetic run in fifty ended in another state."}, "notes": ["A learned potential took the relaxation's first steps, and DFT finished it. No distortion of lower symmetry was looked for, except any that an order of spins or orbitals brings, so the crystal may be unstable against one.", "The hull is built from a list of measured and predicted phases of these elements, in the same method. Most of those were relaxed by a learned potential and then loosely by DFT, which in a few left the potential's cell as it was.", "The energies of the metals with a U, and of O₂, F₂ and Cl₂, each have a shift that is fitted to measured formation enthalpies.", "A label such as Cl1 counts that element's sites, in the structure's order.", "The formation energy is relative to bcc Rb, bcc K, Ti's fitted energy and Cl₂'s fitted energy.", "Our list of phases has no other structure of this formula, so none was compared.", "In our tests on five chlorides and bromides, the gap in r²SCAN with a U was up to 1.5 eV too narrow.", "r²SCAN+U+rVV10 can choose the wrong magnetic order, or give one to a crystal that really has none.", "A U can give moments to a compound with one d electron that really has none, as it does the metal SrVO₃, and VO₂, whose ions really pair.", "With a U, an order of the d orbitals can distort a crystal far more than it really does."], "caution": "Some of these results are doubtful; see the notes after them.", "values": {"formation_energy_eV_per_atom": -2.131, "energy_above_hull_meV_per_atom": 21, "band_gap_eV": 1.64, "gap_is_direct": true, "least_direct_gap_eV": 1.64, "density_g_per_cm3": 2.61, "volume_Å3_per_atom": 29.96, "magnetic_order": "ferromagnetic", "kind_of_order_is_decided_in_this_method": false, "net_moment_μB_per_formula_unit": 1.0, "dimensions_of_bonding": 3, "is_polar": false, "nearest_neighbours_Å": {"Ti–Cl": 2.41, "K–Cl": 2.89, "Rb–Cl": 3.71}, "neighbours": {"Rb": "12 Cl (6 at 3.71, 2 at 3.81 and 4 at 3.82 Å) [RbCl₁₂ cuboctahedron]", "K": "6 Cl at 2.89 Å [KCl₆ octahedron]", "Ti": "6 Cl (4 at 2.41 and 2 at 2.44 Å) [TiCl₆ octahedron]", "Cl1": "1 Ti at 2.44 Å, 1 K at 2.89 Å and 4 Rb (2 at 3.71 and 2 at 3.81 Å)", "Cl2": "1 Ti at 2.41 Å, 1 K at 2.89 Å and 4 Rb (2 at 3.71 and 2 at 3.82 Å)"}, "lowest_mixture_of_other_formulas": [{"formula": "Rb3Ti2Cl9", "space_group": "Cmc2_1", "share_of_atoms": 0.467, "formation_energy_eV_per_atom": -2.116, "structure_is_by_analogy": true}, {"formula": "K3TiCl6", "space_group": "P2_1/c", "share_of_atoms": 0.333, "formation_energy_eV_per_atom": -2.157, "structure_is_from": "the Materials Project"}, {"formula": "RbCl", "space_group": "Pm-3m", "share_of_atoms": 0.2, "formation_energy_eV_per_atom": -2.226, "structure_is_from": "the Materials Project"}], "energy_above_that_mixture_meV_per_atom": 21}, "structure": {"cell": {"a": 7.402, "b": 7.594, "c": 10.661}, "sites": [["Rb", "4i", 0, 0, 0.2551], ["K", "2b", 0, 0.5, 0.5], ["Ti", "2d", 0.5, 0, 0.5], ["Cl", "4j", 0.5, 0, 0.2713], ["Cl", "8n", 0.2291, 0.2738, 0]], "relaxed_in": "r²SCAN+U+rVV10 (U = 1.4 eV on Ti)", "before_relaxation": {"source": "a calculated one from the Alexandria database", "space_group": "Fm-3m", "cell": {"a": 10.833}, "sites": [["Rb", "8c", 0.25, 0.25, 0.25], ["K", "4a", 0, 0, 0], ["Ti", "4b", 0.5, 0.5, 0.5], ["Cl", "24e", 0.2755, 0, 0]]}}, "notes_on_the_results": {"notes": ["Another state ties with parallel spins, which are shown by convention.", "The crystal's relaxation began in space group Fm-3m with 10 atoms in the primitive cell, and didn't keep that symmetry.", "The RbCl in the mixture lies 5 meV per atom below its usual form, which is in space group Fm-3m (COD 9009736).", "The magnetic order is undecided, since the lowest states are too close to rank with confidence. The spins lie 7.4 Å or more apart and hardly couple, so they would be paramagnetic at all but the lowest temperatures.", "The gap depends on the order: in r²SCAN+U+rVV10 and on the same k-points, another state, with opposed spins and no net moment, has a gap that is 0.11 eV wider.", "Occupations of the d shells' natural orbitals, out of 1 for each spin, with U = 1.4 eV on Ti: Ti, majority 0.99, 0.26, 0.24, 0.10 × 2 and minority 0.23, 0.22, 0.09 × 2, 0.07.", "The electrons with a U may settle in several states, and this is the lowest that a search found in this cell. The orbitals with a U have less symmetry than the starting structure, and the atoms were free to follow.", "The band gap is direct, at the zone-boundary point k = (0, 0, 1). Both edges of the gap belong to the majority spin. Here k is in the reciprocal axes of the conventional cell."]}, "run_times": {"relaxation_and_ground_state": ["The learned potential PET-MAD, first guess at the structure, which DFT may not use (10 atoms): 11 s on 4 vCPUs (AMD EPYC).", "r²SCAN+U+rVV10 single point (10 atoms, 3×3×3 k-mesh, spin-polarised): 58 s on 4 vCPUs (Intel Xeon).", "r²SCAN+U+rVV10 search for the lowest filling of the orbitals, 3 runs (10 atoms, 2×2×2 k-mesh, spin-polarised, light settings): 10 s to 7.1 min each on 4 vCPUs (Intel Xeon), summing to 8.9 min.", "r²SCAN+U+rVV10 single point, 12 runs (10 atoms): from 8 s (3×3×3 k-mesh, light settings) to 37 s (3×3×3 k-mesh, spin-polarised) on 4 vCPUs (Intel Xeon), summing to 3.1 min.", "r²SCAN+U+rVV10 single point, 3 runs (20 atoms, spin-polarised, light settings): from 9 s to 13 s (both of those: 24 k-points) on 16 vCPUs (Intel Xeon), summing to 32 s.", "r²SCAN+U+rVV10 relaxation (10 atoms, 3×3×3 k-mesh, spin-polarised, 7 steps): 22 s on 4 vCPUs (Intel Xeon).", "r²SCAN+U+rVV10 relaxation, 5 runs (spin-polarised): from 5 s (10 atoms, 3×3×3 k-mesh, 2 steps) to 28 s (20 atoms, 64 k-points, 2 steps) on 16 vCPUs (Intel Xeon), summing to 69 s.", "r²SCAN+U+rVV10 single point with band energies, 2 runs (10 atoms, 128 k-points, spin-polarised): 10 s (bands at 54 k-points) and 11 s (bands at 4 k-points) on 16 vCPUs.", "Together these used 87 vCPU-minutes."]}}